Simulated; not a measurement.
{"formula": "VNiP", "space_group": "Pnma", "property": "vacancy", "of": {"defect": "Ni vacancy", "charge": 0}, "method": {"name": "r²SCAN supercell, relaxed in a fixed cell", "program": "dft", "known_error": "In 25 pure metals the vacancy's energy was 0.3 eV from the measured one on average and up to 1.1 eV off; no alloy or metallic compound was checked, and of magnetic compounds only two oxides, whose O vacancies were 0.3 and 0.9 eV too high."}, "notes": ["It is in an antiferromagnetic supercell of 96 atoms that repeats every 9.6 Å.", "In the compound the chemical potential of Ni is at most its element's, and wherever it is lower, the vacancy costs less by as much."], "caution": "The crystal's structure or ground state is in some doubt; see the notes after the results.", "values": {"formation_energy_with_its_atom_put_in_its_element_eV": 0.96, "the_same_with_no_atom_moved_eV": 1.14, "element_as": "ferromagnetic fcc Ni (space group Fm-3m)", "change_of_net_moment_muB": 0.2}, "structure": {"cell": {"a": 5.85, "b": 3.515, "c": 6.807}, "sites": [["V", "4c", 0.0273, 0.25, 0.1686], ["Ni", "4c", 0.1437, 0.25, 0.5649], ["P", "4c", 0.2654, 0.25, 0.8748]], "relaxed_in": "r²SCAN", "starting_structure": "a calculated one from the Materials Project"}, "ground_state": {"method": "r²SCAN", "program": "dft", "energy_above_hull_meV_per_atom": 0, "magnetic_order": "antiferromagnetic"}, "notes_on_the_results": {"notes": ["Relaxing moves the nearest atoms: 4 P by 0.07 Å inwards on average; 2 Ni by 0.02 Å inwards.", "A learned potential (PET-OMat) gave DFT its first guess, and found no other low minimum by pushing the atoms around this vacancy.", "The remaining notes are on the crystal's structure and ground state.", "Only some starts reach its moments, and DFT often gives such a metal moments that the real one lacks, so this one's may not be real."]}, "run_times": {"this_property": ["The learned potential PET-OMat, relaxations of a supercell with a vacancy (95 atoms, 1 defect position): 32 s on 16 vCPUs (Intel Xeon).", "r²SCAN relaxation in a fixed cell, 2 runs (16 k-points, spin-polarised, 4 steps): 3.2 min (96 atoms) and 4.0 min (95 atoms) on 16 vCPUs (Intel Xeon).", "r²SCAN single point (24 atoms, 576 k-points, spin-polarised): 30 s on 16 vCPUs (AMD EPYC 9R45).", "r²SCAN single point (24 atoms, 64 k-points, spin-polarised): 23 s on 4 vCPUs (AMD EPYC 9R45).", "r²SCAN single point (95 atoms, 16 k-points, spin-polarised): 2.8 min on 16 vCPUs (Intel Xeon).", "r²SCAN single point (95 atoms, 144 k-points, spin-polarised): 9.4 min on 32 vCPUs (Intel Xeon).", "Together these used 8.0 vCPU-hours.", "Its runs, timed or not, include those on the perfect crystal, but not any shared ones behind its element's energy."]}}